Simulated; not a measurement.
{"formula": "Pa2Br8Cl", "space_group": "C2/m", "property": "Bader charges", "method": {"name": "r²SCAN+rVV10, with Bader's analysis of the density", "program": "our DFT code", "known_error": "In our tests on over 100 crystals, our DFT code's and VASP's mean charges of an element differed by 0.01 e in the median, and by about 0.3 e at most, in perchlorates, where our DFT code's match a calculation with all the electrons."}, "notes": ["Sites are numbered by element in the order of the structure's list, and are given only where an element's atoms differ by 0.05 e or more.", "A Bader charge is not an oxidation state: in a salt it's usually smaller, and in an alloy it also counts how the atoms share the space.", "Our own script averages the atoms' charges, and gives any maximum of the density on a bond between two like atoms of a non-metal or metalloid to those atoms.", "The values leave out spin–orbit coupling.", "The remaining notes are on the crystal's structure and ground state.", "Few compounds of Pa have been made, so a missing competing phase is likelier than usual.", "A partly filled 5f shell has several states in r²SCAN, and a calculation can end in one that is up to 0.1 eV per atom above the lowest, with another gap and another ranking of the magnetic orders.", "r²SCAN puts the filled 5f levels of protactinium too high and the empty ones too low, so the real gap may be much wider than r²SCAN's, as it was by 1.5 to 2 eV in our tests of three dioxides.", "r²SCAN+rVV10 can choose the wrong magnetic order, or give one to a crystal that really has none."], "caution": "The crystal's structure or ground state is in some doubt; see the notes after the results.", "structure": {"cell": {"a": 8.169, "b": 12.231, "c": 8.362, "beta": 64.97}, "sites": [["Pa", "4i", 0.1944, 0, 0.2039], ["Br", "4i", 0.1835, 0, 0.5567], ["Br", "4i", 0.5595, 0, 0.1705], ["Br", "8j", 0.1932, 0.2163, 0.2329], ["Cl", "2a", 0, 0, 0]], "relaxed_in": "r²SCAN+rVV10", "starting_structure": "a calculated one from the Alexandria database"}, "values": {"mean_charges_e": {"Pa": 2.4, "Br": -0.52, "Cl": -0.66}, "charges_of_unlike_sites_e": {"Br1": -0.55, "Br2": -0.55, "Br3": -0.49}, "mean_basin_volumes_Å3": {"Pa": 19.3, "Br": 37.6, "Cl": 29.7}}, "ground_state": {"method": "r²SCAN+rVV10", "program": "our DFT code", "energy_above_hull_meV_per_atom": 21, "magnetic_order": "ferromagnetic", "kind_of_order_is_decided_in_this_method": false}, "notes_on_the_results": {"notes": ["The basins leave out 3% of the cell, where the density is under 0.001 electrons per bohr³.", "The remaining notes are on the crystal's structure and ground state.", "The crystal's relaxation moved far from the starting structure.", "The ground state's moments on protactinium are the spins alone, without the orbital moments that spin–orbit coupling brings. The real moments on protactinium, and their order, may be quite different, or they may vanish.", "The magnetic order is undecided, since the runs disagree on how the lowest states rank."]}, "run_times": {"this_property": ["Our DFT code, r²SCAN+rVV10 single point with Bader charges (11 atoms, 96 k-points, spin-polarised): 64 s on 16 vCPUs (Intel Xeon)."]}}